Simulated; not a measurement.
{"formula": "Ta8Nb3W2", "space_group": "P-1", "property": "Bader charges", "method": {"name": "r²SCAN, with Bader's analysis of the density", "program": "our DFT code", "known_error": "In our tests on over 100 crystals, our DFT code's and VASP's mean charges of an element differed by 0.01 e in the median, and by about 0.3 e at most, in perchlorates, where our DFT code's match a calculation with all the electrons."}, "notes": ["Sites are numbered by element in the order of the structure's list, and are given only where an element's atoms differ by 0.05 e or more.", "A Bader charge is not an oxidation state: in a salt it's usually smaller, and in an alloy it also counts how the atoms share the space.", "Our own script averages the atoms' charges, and gives any maximum of the density on a bond between two like atoms of a non-metal or metalloid to those atoms.", "Electrons between the atoms, as in an electride, count as an atom's unless the density has a maximum there.", "The values leave out spin–orbit coupling."], "values": {"mean_charges_e": {"Ta": 0.17, "Nb": 0.09, "W": -0.83}, "charges_of_unlike_sites_e": {"Ta1": 0.22, "Ta2": 0.22, "Ta3": 0.19, "Ta4": 0.06}, "mean_basin_volumes_Å3": {"Ta": 17.4, "Nb": 17.0, "W": 19.7}}, "structure": {"cell": {"a": 5.439, "b": 5.446, "c": 8.03, "alpha": 104.19, "beta": 89.77, "gamma": 95.6}, "sites": [["Ta", "2i", 0.0698, 0.8527, 0.3137], ["Ta", "2i", 0.165, 0.6825, 0.6128], ["Ta", "2i", 0.3161, 0.3869, 0.2377], ["Ta", "2i", 0.4565, 0.0868, 0.8448], ["Nb", "1a", 0, 0, 0], ["Nb", "2i", 0.2244, 0.5442, 0.9255], ["W", "2i", 0.3868, 0.2241, 0.5369]], "relaxed_in": "r²SCAN", "starting_structure": "a calculated one from the Alexandria database"}, "ground_state": {"method": "r²SCAN", "program": "our DFT code", "energy_above_hull_meV_per_atom": 5, "magnetic_order": "none"}, "run_times": {"this_property": ["Our DFT code, r²SCAN single point with Bader charges (13 atoms, 400 k-points): 38 s on 16 vCPUs (AMD EPYC)."]}}